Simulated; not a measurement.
{"formula": "ZrP2S6", "space_group": "P4_2/m", "property": "point defect", "of": {"defect": "Cl on S's site", "site": ["S", "8k", 0.207, 0.3066, 0.1791]}, "method": {"name": "HSE06 supercell at one k-point, with the atoms held where r²SCAN left them after a search in PBEsol, and corrected for its size", "program": "VASP 6.6.1, with our DFT code for the band gap and the permittivities, and pydefect 0.10.1 for the correction", "known_error": "Twenty donors' levels were 0.13 eV from measured ones on average, but the eight deeper than 0.1 eV were 0.3 off and the worst 1.2."}, "notes": ["Only the nearest neighbours are listed, so longer bonds may be left out.", "The remaining notes are on the crystal's structure and ground state.", "The gap in r²SCAN is typically 20 to 30% too narrow, by our tests."], "caution": "Some of these results are doubtful; see the notes after them.", "structure": {"cell": {"a": 6.8, "c": 9.548}, "sites": [["Zr", "2e", 0, 0, 0.25], ["P", "4j", 0.0554, 0.3431, 0], ["S", "4j", 0.1807, 0.8405, 0], ["S", "8k", 0.207, 0.3066, 0.1791]], "relaxed_in": "r²SCAN", "starting_structure": "a calculated one from the Materials Project"}, "values": {"host_band_gap_eV": 2.5, "stable_charges": [1, -1], "transition_levels": [{"charges": "+1/-1", "above_valence_band_eV": 1.65, "below_conduction_band_eV": 0.85}]}, "ground_state": {"method": "r²SCAN", "program": "our DFT code", "energy_above_hull_meV_per_atom": 0, "magnetic_order": "none"}, "notes_on_the_results": {"notes": ["Charges from +1 to −1 were calculated, in a supercell of 54 atoms whose images lie 9.6 Å apart. There, at one mean-value k-point, away from Γ, VASP relaxed ten defect structures with PBEsol, and then, with r²SCAN, the best at each charge that the defect held. A relaxation stops, often at its first step in the second functional, once it is predicted to gain under 4 meV more in the first or 8 meV in the second, and that gain is counted. One that runs out of steps may have up to 50 meV left. The size correction (after Kumagai and Oba) uses a static permittivity of 7.3 to 11.9 by axis. Of two sites it is on the one that is lowest at a charge of +1, by 0.14 eV in PBEsol. Its other charges were started only there, and on another site its levels may differ.", "VASP then ran HSE06 on four of the defect's structures and on the perfect cell, with the atoms held. Those are the states that were stable in r²SCAN or might become so, and the hybrid hasn't tested any other charge. The valence-band top is the perfect cell's highest level, moved by r²SCAN's step from its k-point to the true top, and the gap of 2.5 eV is HSE06's by our DFT code.", "As the Fermi level rises through the gap, the defect's charge goes from +1 to −1. (+1/−1) lies 1.65 eV above the valence-band top and 0.85 eV below the conduction-band bottom. It takes more than one electron at once (negative U), and there the charge 0 lies 0.15 eV higher.", "Counting from the valence-band top, the study from r²SCAN's energies, in the same gap, has (+1/0) at 1.62 eV; (0/−1) unsettled at 1.70 eV. That study's energy at a charge of 0 isn't plain r²SCAN's, whose self-interaction tends to spread a carrier. The trapped electron's energy is taken from its orbital, as calculated in the same structure without that carrier. Not all of that study's levels are settled.", "At a charge of +1, it has 1 P at 2.13 Å, where S had 1 P at 2.01 Å. At a charge of −1, it has 1 Zr at 2.42 Å and 1 P at 2.79 Å, where S had 1 P at 2.01 Å and 1 Zr at 2.61 Å, and lies 1.2 Å off the site.", "With self-interaction taken out, the study in r²SCAN traps an electron 0.89 eV from the conduction-band bottom, at a charge of 0. Methods can differ by half an eV or more on such a carrier, even on one structure.", "HSE06 often makes so wide a gap too narrow, by a few tenths of an eV or, in the widest, by over 2 eV, so levels may lie further from one edge or both than is given, and one just inside the true gap may be missed.", "Another form of this crystal is 1 meV per atom lower, so this one may be unstable to a distortion that this supercell can't hold."]}, "run_times": {"this_property": ["Our DFT code, r²SCAN single point (18 atoms, 36 k-points): 9 s on 4 vCPUs (AMD EPYC).", "Our DFT code, HSE06 single point with band energies (18 atoms, 32 k-points, bands at 2 k-points): 99 s on 16 vCPUs (AMD EPYC).", "Our DFT code, r²SCAN single point with band energies (18 atoms, 54 k-points, bands at 4 k-points): 12 s on 4 vCPUs (AMD EPYC).", "Our DFT code, r²SCAN DFPT Γ-point phonons, permittivity and Born charges with their ground state (18 atoms, 36 k-points, further k-points of its own for the field's response): 63 s on 16 vCPUs (AMD EPYC).", "pydefect, finite-size charge corrections, 28 runs: 2 to 4 s each on 4 vCPUs, summing to 79 s.", "Its runs, timed or not, include those on the perfect crystal, and the semilocal search for the defect's structures."]}}